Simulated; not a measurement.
{"formula": "InAsS3", "space_group": "Pnma", "property": "point defect", "of": {"defect": "As vacancy"}, "method": {"name": "HSE06 supercell at one k-point, with the atoms held where r²SCAN+rVV10 left them after a search in PBEsol, and corrected for its size", "program": "VASP 6.6.1, with our DFT code for the band gap and the permittivities, and pydefect 0.10.1 for the correction"}, "notes": ["Charges from +1 to −3 were calculated, in a supercell of 60 atoms whose images lie 9.5 Å apart. There, at one mean-value k-point, away from Γ, VASP relaxed 24 defect structures with PBEsol, and then, with r²SCAN+rVV10, the best at each charge that the defect held. A relaxation stops, often at its first step in the second functional, once it is predicted to gain under 4 meV more in the first or 8 meV in the second, and that gain is counted. One that runs out of steps may have up to 50 meV left. The size correction (after Kumagai and Oba) uses a static permittivity of 12 to 30 by axis.", "VASP then ran HSE06 on six of the defect's structures and on the perfect cell, with the atoms held. Those are the states that were stable in r²SCAN or might become so, and the hybrid hasn't tested any other charge. The valence-band top is the perfect cell's highest level, moved by r²SCAN's step from its k-point to the true top, and the gap of 1.7 eV is HSE06's by our DFT code.", "Only the nearest neighbours are listed, so longer bonds may be left out.", "The remaining notes are on the crystal's structure and ground state.", "The gap in r²SCAN+rVV10 is typically 20 to 30% too narrow, by our tests."], "caution": "Some of these results are doubtful; see the notes after them.", "structure": {"cell": {"a": 9.501, "b": 3.68, "c": 13.216}, "sites": [["In", "4c", 0.1467, 0.25, 0.0414], ["As", "4c", 0.0479, 0.25, 0.634], ["S", "4c", 0.0011, 0.25, 0.8794], ["S", "4c", 0.1583, 0.25, 0.4807], ["S", "4c", 0.3162, 0.25, 0.2001]], "relaxed_in": "r²SCAN+rVV10", "starting_structure": "a guess, made by putting other elements into another crystal's structure, and relaxing or resizing it with learned potentials"}, "values": {"host_band_gap_eV": 1.66, "stable_charges": [1, -1, -3], "further_charges_may_be_stable": true, "transition_levels": [{"charges": "+1/-1", "above_valence_band_eV": 1.31, "below_conduction_band_eV": 0.35}, {"charges": "-1/-3", "above_valence_band_eV": 1.38, "below_conduction_band_eV": 0.28}]}, "ground_state": {"method": "r²SCAN+rVV10", "program": "our DFT code", "energy_above_hull_meV_per_atom": 43, "magnetic_order": "none"}, "notes_on_the_results": {"notes": ["As the Fermi level rises through the gap, the defect's charge goes from +1 to −1, then −3. (+1/−1) lies 1.31 eV above the valence-band top and 0.35 eV below the conduction-band bottom. It takes more than one electron at once (negative U), and there the charge 0 lies 0.28 eV higher. (−1/−3) lies 1.38 eV above the valence-band top and 0.28 eV below the conduction-band bottom. It takes more than one electron at once (negative U), and there the charge −2 lies 0.25 eV higher.", "Counting from the valence-band top, the study from r²SCAN+rVV10's energies, in the same gap, has (+1/−1) at 1.21 eV; (−1/−3) at 1.25 eV.", "At a charge of −3, its 3 nearest S (at first 2.28 to 2.41 Å away) move about 0.3 Å outwards. At a charge of −1, its 3 nearest S (at first 2.28 to 2.41 Å away) move by up to 0.5 Å outwards and 0.8 Å inwards, and two S have formed a bond of 2.10 Å. At a charge of +1, one S atom nearby moves 2.4 Å, into the empty site, and then has 2 S at 2.07 Å.", "At a charge of −1 at least one starting structure didn't settle, or rearranged the whole cell, and is left out. At a charge of −1 or above, the vacancy's holes can bond the anions around it in many ways. So further starting structures brought those anions together, or moved one towards the empty site. The most promising new structures, if any, were also relaxed in r²SCAN+rVV10, and count where it finds them clearly lower. A still lower one isn't ruled out. That near the conduction-band bottom, and at so high a charge, (−1/−3) may not lie in the gap at all, given the error of the correction for the cell's size.", "The study in r²SCAN has these doubts, which the hybrid hasn't tested. With the Fermi level at the valence-band top, In on As's site and a distant vacancy of In together cost 0.8 eV less, so there this vacancy may turn into such a pair. With the Fermi level at the valence-band top, S on As's site and a distant vacancy of S together cost 0.7 eV less, so there this vacancy may turn into such a pair.", "The remaining notes are on the crystal's structure and ground state.", "An estimate puts this formula's other structure higher. It rests on a stored DFT result in our DFT code's r²SCAN, shifted by a fit to the scale of our DFT code's r²SCAN+rVV10. Only the shift depends on a structure that a learned potential relaxed."], "on_the_method": {"known_error": "This sort of defect wasn't checked systematically, but donors' levels deeper than 0.1 eV were 0.3 eV from measured ones on average, and anion vacancies' 0.5 eV."}}, "run_times": {"this_property": ["Our DFT code, r²SCAN single point, 2 runs (20 atoms): 17 s (20 k-points) and 25 s (84 k-points) on 4 vCPUs (AMD EPYC).", "Our DFT code, r²SCAN single point with band energies (20 atoms, 20 k-points, bands at 68 k-points): 10 s on 16 vCPUs (AMD EPYC).", "Our DFT code, r²SCAN single point with band energies, 3 runs (20 atoms, 20 k-points): from 14 s (bands at 7 k-points) to 28 s (bands at 18 k-points) on 4 vCPUs (AMD EPYC), summing to 58 s.", "Our DFT code, HSE06 single point with band energies (20 atoms, 32 k-points, bands at 3 k-points): 3.2 min on 32 vCPUs (Intel Xeon).", "Our DFT code, r²SCAN single point with band energies (20 atoms, 48 k-points, bands at 4 k-points): 23 s on 4 vCPUs (Intel Xeon).", "Our DFT code, r²SCAN DFPT Γ-point phonons, permittivity and Born charges with their ground state (20 atoms, 60 k-points, further k-points of its own for the field's response): 4.6 min on 16 vCPUs (Intel Xeon).", "pydefect, finite-size charge corrections, 36 runs: 2 to 4 s each on 4 vCPUs, summing to 97 s.", "Its runs, timed or not, include those on the perfect crystal, and the semilocal search for the defect's structures."]}}